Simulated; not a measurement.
{"material": "amorphous Ge₂₀S₄₂Te₃₈", "nominal_atomic_percent": {"Ge": 20.0, "S": 42.0, "Te": 38.0}, "how_its_cells_were_made": "A learned potential (a NEP) cooled 6 melts of about 100 atoms (starting temperature 1200 K) at 0.7 K/ps, under 0.3 GPa, and another, PET-MAD, annealed them. VASP, in r²SCAN+rVV10 without spin, then relaxed each glass's atoms and volume at 0 K. The melts were cooled under a load, which was chosen to bring six trial glasses near their measured densities. So fast a quench leaves more disorder than a real glass has, and the composition may really crystallise or unmix.", "caution": "Some of these results are doubtful; see the notes after them.", "cell": "Number 3 of 6. One cell's values scatter about the glass's.", "atoms_in_the_cell": {"Ge": 20, "S": 42, "Te": 38}, "structure": {"method": "A learned potential's quench, last relaxed in r²SCAN+rVV10 by our DFT code.", "cubic_cell_side_angstrom": 14.634, "positions_angstrom": {"Ge": [[6.48, 8.04, 1.7], [14.15, 1.04, 13.88], [3.84, 7.1, 3.98], [2.49, 5.07, 6.89], [9.59, 12.94, 3.41], [7.92, 0.89, 11.48], [10.86, 6.77, 5.74], [10.74, 0.89, 9.44], [11.06, 0.74, 12.77], [7.98, 13.93, 8.37], [13.28, 2.62, 2.42], [13.0, 2.93, 11.04], [9.74, 7.34, 1.01], [0.68, 5.49, 9.97], [11.9, 5.72, 3.22], [7.25, 5.91, 13.67], [0.81, 12.38, 14.26], [4.77, 3.96, 5.4], [10.87, 0.85, 4.11], [8.88, 10.57, 1.83]], "S": [[11.7, 13.41, 3.98], [11.1, 2.13, 2.28], [13.79, 4.55, 3.41], [1.3, 14.57, 14.59], [9.08, 2.21, 10.12], [10.25, 4.97, 4.54], [14.02, 2.98, 0.35], [11.38, 2.94, 12.55], [0.69, 7.66, 9.39], [6.96, 1.21, 7.8], [8.7, 0.21, 4.18], [12.41, 2.3, 8.94], [13.25, 5.13, 10.77], [0.84, 4.21, 8.12], [10.13, 14.26, 7.74], [9.15, 8.11, 6.22], [5.11, 8.84, 3.28], [6.22, 2.42, 4.68], [8.97, 0.49, 13.44], [7.84, 13.49, 10.59], [10.66, 9.35, 1.31], [11.93, 6.19, 7.59], [12.26, 7.67, 4.25], [11.51, 14.15, 10.99], [0.04, 1.62, 11.76], [4.61, 4.64, 7.55], [8.75, 10.98, 4.04], [9.35, 12.66, 1.2], [6.11, 2.03, 11.89], [7.32, 12.1, 7.41], [8.24, 4.07, 14.43], [2.56, 3.61, 5.16], [12.35, 14.44, 14.31], [8.95, 7.34, 13.57], [11.85, 2.1, 5.68], [5.49, 6.69, 0.22], [5.56, 5.8, 4.4], [14.45, 0.94, 3.34], [11.4, 5.85, 1.06], [8.24, 7.05, 2.64], [2.62, 6.33, 2.27], [7.03, 10.0, 0.75]], "Te": [[12.34, 10.7, 7.07], [7.25, 3.51, 2.74], [3.23, 11.3, 14.53], [10.85, 10.8, 9.37], [14.01, 1.09, 5.74], [0.87, 5.73, 13.79], [6.6, 2.18, 0.4], [12.49, 8.32, 12.46], [10.52, 8.34, 10.45], [6.25, 8.39, 10.74], [5.59, 14.29, 2.2], [5.07, 13.28, 14.23], [5.27, 11.89, 9.08], [12.08, 10.91, 13.22], [10.09, 4.9, 8.39], [0.39, 10.77, 7.65], [13.78, 11.32, 1.41], [4.06, 0.12, 11.37], [14.39, 11.8, 11.93], [3.76, 8.83, 11.8], [4.75, 0.54, 7.14], [2.12, 7.53, 5.94], [8.17, 6.92, 8.13], [6.48, 5.63, 11.2], [3.11, 7.87, 9.27], [3.95, 2.8, 14.26], [3.98, 10.45, 7.17], [0.92, 8.52, 14.15], [1.22, 13.37, 8.31], [2.57, 10.59, 3.68], [2.99, 3.1, 2.1], [0.8, 7.96, 2.22], [2.5, 4.98, 11.78], [3.13, 0.45, 3.06], [4.3, 12.27, 5.02], [0.19, 11.94, 3.95], [3.29, 1.6, 9.2], [2.6, 12.37, 10.51]]}}, "density": {"method": "The volume that VASP's r²SCAN+rVV10 gave after the learned potential's quench.", "known_error": "It was about 4% under the measured density in 32 chalcogenide glasses and films.", "g_per_cm3": 4.05}, "thermal_conductivity": {"method": "Calculated by the harmonic theory of Allen and Feldman, in r²SCAN+rVV10 without spin, by our plane-wave PAW DFT code. That relaxed the cell's atoms again at its volume, to 0.003 eV/Å, and found its force constants by perturbation theory, at 300 eV and Γ. They were interpolated to 4×4×4 wavevectors, with the long-ranged forces of the Born charges. A mode's diffusivity sums its couplings to the others by the heat flux, and we gave that sum's delta function a Gaussian's standard deviation of 0.46 meV, which is four spacings of the lower half of the modes. The modes have Bose–Einstein statistics, and the structure is frozen at every temperature. Anharmonicity, the long free paths of sound waves, any electrons' heat and a film's interfaces are left out.", "known_error": "It usually reads low, and it failed its check on changes. For about 35 chalcogenide glasses and films at room temperature, it gave a median of about 0.75 of the measured value, and 0.6 to 1.15 for eight in ten. Most bulk selenides read about 0.7, as did Ge₂Sb₂Te₅, the best-measured film, while one laboratory's films and two Te-rich glasses mostly read high. It followed the changes among bulk Ge–Ga–Se glasses, but among like tellurides it did worse than assuming none. Other temperatures are unchecked, and many such glasses soften or crystallise below 600 K.", "at_300_k_w_per_m_k": 0.129, "along_x_y_and_z_at_300_k_w_per_m_k": [0.12, 0.131, 0.136], "by_temperature_w_per_m_k": {"100 K": 0.113, "150 K": 0.121, "200 K": 0.125, "250 K": 0.128, "300 K": 0.129, "400 K": 0.13, "500 K": 0.131, "600 K": 0.132}}, "dielectric_response": {"method": "Perturbation theory in r²SCAN+rVV10 by our DFT code, on one shifted k-point, with the ions' part from the harmonic modes at Γ. One soft mode can dominate that part in a cell.", "known_error": "These weren't checked against measurements, and defect levels in a quenched cell's gap can inflate them. In 99 chalcogenide cells the electronic constant was a median 6% above that of a method in VASP, and the static one 9%.", "electronic_dielectric_constant": 8.25, "static_dielectric_constant": 13.2, "mean_born_charges_e": {"Ge": 2.71, "S": -1.5, "Te": 0.23}}, "notes_on_the_results": {"caution": ["Some or all of this glass's cells have partly unmixed, into domains about as wide as a cell. So the values can depend on the cell's size, and needn't be a uniform glass's. "]}, "run_times": ["r²SCAN+rVV10 relaxation, perturbation theory with a field and Allen–Feldman sums in our DFT code (100 atoms): 827 s on 16 vCPUs (AMD EPYC)."]}